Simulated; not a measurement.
{"material": "amorphous Zn₅₈Ga₃₂Si₁₀ oxide", "family": "amorphous oxide semiconductors", "design": {"base": "Zn", "second": "Si", "second_percent": 10, "third": "Ga", "third_percent": 32, "fourth": null, "fourth_percent": 0}, "nominal_atomic_percent": {"Ga": 14.16, "O": 55.75, "Si": 4.42, "Zn": 25.66}, "method": "One cell of this glass, which learned potentials quenched from the melt and DFT then relaxed. One cell's values scatter about the glass's. Springs kept the hot anions from pairing. So fast a quench leaves more disorder than a real glass has, and the composition may really crystallise or unmix. VASP then calculated the cells in r²SCAN+rVV10 at one k-point, without spin. A cell counts as relaxed if no force is over 0.15 eV/Å. A learned potential proposes how the ions follow a strain or a field, and directions in which it slides are pinned. That can leave one cell's modulus a fifth too high. The moduli are Voigt's averages, an upper bound. Neighbours are counted within 1.32 times the cation's usual distance to its three nearest anions, and their means are over the cations. The mean bond length averages each kind of bond's median. The formation energy is from the elements' crystals and molecules, whose runs had their own cutoff and k-meshes, with no correction. The electrons' responses are plain r²SCAN's. ε∞ is from our DFT code, by perturbation theory on a 3×3×3 mesh, with the cells as VASP had relaxed them. The ions' part of κ is VASP's, with Born charges from a finite field at one k-point. The spectrum is VASP's, of independent electrons on a 3×3×3 mesh, with the empty bands raised by HSE06's shift. Tauc's line is fitted where α is 30,000 to 200,000 per cm, and no gap is given where it ends well below the cells' lowest transitions. The index is at 633 nm, from our DFT code's ε∞, with that spectrum's dispersion.", "check_against_measurements": {"summary": "Against measurements on dense films and bulk glasses of oxides and oxynitrides, this method's mean error, and its root-mean-square error in a change, were: density 1% low and 5% (45 cases); Young's modulus 18% low and 21% (29 cases); index 1% high and 3% (34 cases); dielectric constant κ 3% low and 37% (76 cases); Tauc gap 13% low and 23% (31 cases, and 1 with no value). Over amorphous materials of all sorts, they were 1% high and 2% for 50 bond lengths, and 1% high and 13% for 53 coordination numbers. No formation energy or thermal conductivity was compared. Those cases had ε∞ from VASP's finite field at one k-point, so the index and κ with our DFT code's ε∞ haven't been compared with measurements.", "properties": {"density": {"bar": "met", "least_change_taken_as_resolved": "12%"}, "Young's modulus": {"bar": "missed, with an error in a change of 21% (23% among films), against a bar of 11% and 64% for predicting no change", "least_change_taken_as_resolved": "26%"}, "refractive index": {"bar": "missed, with an error in a change of 4.1% among films, against a bar of 3.5% and 19% for predicting no change", "least_change_taken_as_resolved": "7%"}, "dielectric constant κ": {"bar": "missed, with an error in a change of 37% (45% among films), against a bar of 15% and 90% for predicting no change", "least_change_taken_as_resolved": "57%"}, "mean bond length": {"bar": "missed, with an error in a change of 2.7% among films, against a bar of 2% and 22% for predicting no change", "least_change_taken_as_resolved": "4%"}, "mean coordination number": {"bar": "missed, with an error in a change of 13% (15% among films), against a bar of 10% and 69% for predicting no change", "least_change_taken_as_resolved": "17%"}}}, "atoms_in_the_cell": {"Ga": 14, "O": 57, "Si": 5, "Zn": 26}, "density_g_per_cm3": 4.873, "youngs_modulus_gpa": 98.451, "mean_coordination": 4.289, "mean_bond_length_angstrom": 1.914, "formation_energy_ev_per_atom": -1.912, "static_dielectric_constant": 10.316, "refractive_index": 1.903, "bulk_modulus_gpa": 100.585, "shear_modulus_gpa": 36.822, "electronic_dielectric_constant": 3.501, "hse06_gap_between_levels_at_gamma_ev": 3.176, "failures": [], "structure_from_the_learned_potential": {"cubic_cell_side_angstrom": 10.875, "positions_angstrom": {"Ga": [[0.325, 9.4, 4.653], [6.275, 4.626, 5.839], [8.218, 5.647, 8.328], [1.715, 5.902, 0.694], [5.782, 7.984, 8.57], [10.631, 2.544, 3.269], [8.631, 6.621, 4.069], [2.006, 3.901, 5.278], [2.952, 7.99, 9.435], [8.123, 1.606, 0.27], [4.16, 0.477, 1.613], [4.89, 7.011, 0.545], [1.112, 10.347, 1.786], [5.315, 1.345, 10.13]], "O": [[7.063, 9.303, 9.118], [9.373, 8.456, 4.467], [5.672, 3.696, 7.469], [4.257, 0.762, 3.413], [10.036, 5.648, 4.86], [0.588, 10.553, 0.005], [6.68, 7.68, 1.172], [8.374, 5.127, 10.198], [0.799, 8.374, 6.113], [8.96, 2.617, 4.103], [8.348, 10.711, 0.552], [10.67, 3.866, 1.966], [0.474, 2.947, 4.962], [4.16, 2.165, 0.6], [4.046, 8.946, 4.136], [10.556, 0.118, 5.259], [4.406, 6.793, 2.389], [8.095, 9.094, 6.701], [6.154, 2.866, 4.857], [3.11, 3.79, 3.819], [7.591, 2.965, 1.443], [0.268, 5.704, 10.456], [6.856, 2.297, 9.837], [1.671, 6.288, 2.518], [2.915, 2.502, 6.138], [3.633, 3.721, 9.328], [2.778, 9.636, 8.596], [6.575, 6.366, 8.484], [0.457, 1.151, 2.311], [7.143, 5.329, 3.989], [1.823, 2.157, 10.345], [6.98, 7.977, 4.516], [7.987, 4.804, 6.685], [2.155, 10.631, 4.846], [4.57, 0.228, 5.785], [2.921, 10.052, 1.528], [2.641, 4.32, 0.881], [9.271, 10.546, 8.589], [1.74, 5.425, 6.202], [9.94, 6.346, 8.108], [3.82, 6.674, 8.422], [9.581, 7.857, 10.32], [5.619, 0.106, 0.578], [9.072, 2.341, 7.01], [0.94, 0.632, 7.843], [4.845, 8.36, 10.132], [4.928, 5.905, 5.59], [0.901, 8.964, 2.949], [2.86, 7.235, 0.257], [7.644, 10.661, 4.635], [5.332, 5.295, 0.046], [1.025, 7.838, 8.992], [6.982, 0.551, 7.424], [5.225, 8.754, 7.037], [9.668, 2.307, 10.263], [9.146, 6.411, 2.309], [4.216, 1.019, 8.742]], "Si": [[8.022, 9.148, 5.074], [7.842, 10.127, 7.949], [3.712, 10.492, 4.532], [3.042, 3.156, 10.715], [10.648, 6.96, 9.473]], "Zn": [[1.275, 1.147, 5.942], [7.397, 3.427, 3.305], [10.125, 1.434, 8.363], [2.103, 0.414, 9.444], [6.237, 6.834, 2.984], [6.806, 4.171, 0.169], [3.963, 2.681, 7.701], [0.262, 1.675, 0.461], [10.811, 5.593, 2.938], [3.395, 6.084, 6.723], [8.368, 6.841, 0.619], [4.317, 10.336, 7.574], [1.005, 9.502, 7.617], [9.838, 4.177, 0.232], [9.739, 9.824, 10.383], [9.007, 1.112, 5.388], [0.16, 6.593, 6.293], [2.777, 8.155, 2.677], [7.279, 2.553, 7.843], [9.484, 3.861, 5.699], [5.005, 5.126, 8.958], [6.793, 9.465, 0.284], [5.148, 7.852, 5.374], [6.352, 0.923, 5.558], [3.404, 5.2, 2.708], [4.262, 2.453, 4.54]]}}, "structure_relaxed_by_dft": {"cubic_cell_side_angstrom": 10.83, "positions_angstrom": {"Ga": [[0.345, 9.354, 4.624], [6.237, 4.611, 5.796], [8.18, 5.616, 8.285], [1.691, 5.885, 0.716], [5.736, 7.957, 8.54], [10.573, 2.515, 3.258], [8.59, 6.584, 4.067], [1.989, 3.892, 5.256], [2.927, 7.987, 9.419], [8.097, 1.589, 0.273], [4.154, 0.493, 1.585], [4.865, 6.991, 0.554], [1.115, 10.282, 1.764], [5.314, 1.343, 10.068]], "O": [[7.042, 9.259, 9.092], [9.355, 8.415, 4.446], [5.651, 3.684, 7.438], [4.26, 0.761, 3.387], [10.003, 5.616, 4.845], [0.611, 10.509, 10.809], [6.657, 7.646, 1.177], [8.33, 5.102, 10.147], [0.847, 8.333, 6.086], [8.905, 2.595, 4.09], [8.349, 10.654, 0.578], [10.638, 3.834, 1.949], [0.456, 2.93, 4.952], [4.17, 2.184, 0.586], [4.037, 8.906, 4.099], [10.497, 0.093, 5.271], [4.393, 6.756, 2.397], [8.082, 9.046, 6.678], [6.123, 2.833, 4.841], [3.08, 3.748, 3.786], [7.573, 2.957, 1.438], [0.263, 5.672, 10.407], [6.849, 2.31, 9.788], [1.669, 6.245, 2.545], [2.893, 2.486, 6.111], [3.596, 3.736, 9.272], [2.76, 9.614, 8.556], [6.541, 6.343, 8.446], [0.444, 1.112, 2.316], [7.093, 5.289, 3.973], [1.82, 2.159, 10.318], [6.967, 7.915, 4.511], [7.95, 4.812, 6.627], [2.127, 10.597, 4.773], [4.529, 0.233, 5.753], [2.929, 10.005, 1.506], [2.642, 4.318, 0.891], [9.248, 10.514, 8.553], [1.712, 5.394, 6.21], [9.904, 6.316, 8.062], [3.817, 6.679, 8.404], [9.534, 7.82, 10.275], [5.633, 0.119, 0.574], [9.033, 2.348, 6.989], [0.945, 0.652, 7.812], [4.818, 8.361, 10.114], [4.868, 5.874, 5.554], [0.89, 8.886, 2.912], [2.826, 7.235, 0.291], [7.599, 10.608, 4.603], [5.295, 5.267, 0.057], [1.02, 7.813, 8.951], [6.95, 0.546, 7.396], [5.215, 8.732, 6.993], [9.64, 2.302, 10.219], [9.103, 6.367, 2.301], [4.192, 1.022, 8.702]], "Si": [[8.003, 9.104, 5.052], [7.819, 10.081, 7.922], [3.692, 10.448, 4.487], [3.037, 3.165, 10.67], [10.604, 6.928, 9.428]], "Zn": [[1.26, 1.149, 5.91], [7.343, 3.395, 3.285], [10.099, 1.457, 8.345], [2.104, 0.431, 9.407], [6.22, 6.796, 2.969], [6.768, 4.147, 0.165], [3.941, 2.679, 7.66], [0.267, 1.678, 0.479], [10.768, 5.554, 2.944], [3.354, 6.091, 6.714], [8.33, 6.798, 0.613], [4.284, 10.3, 7.531], [0.978, 9.486, 7.585], [9.785, 4.162, 0.235], [9.717, 9.775, 10.334], [8.956, 1.102, 5.38], [0.15, 6.577, 6.28], [2.768, 8.101, 2.653], [7.252, 2.545, 7.805], [9.449, 3.844, 5.684], [4.993, 5.107, 8.915], [6.783, 9.425, 0.3], [5.117, 7.81, 5.347], [6.316, 0.912, 5.53], [3.408, 5.155, 2.687], [4.233, 2.428, 4.523]]}}, "run_times": ["r²SCAN response to a field in our DFT code, 4 runs (97 to 102 atoms): 25 to 28 s each on one H100."]}